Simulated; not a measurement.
{"material": "Ti₂Cu₃ on β-Ga₂O₃(001)", "family": "contacts to zinc oxide and gallium oxide", "design": {"semiconductor": "beta-Ga2O3", "face": "(001)", "contact": "Ti2Cu3"}, "name": "Ti₂Cu₃ on β-Ga₂O₃(001)", "semiconductor": "beta-Ga2O3", "semiconductor_face": "(001)", "contact": "Ti2Cu3", "contact_structure": "relaxed from COD 1525232", "contact_space_group": "P4/nmm", "spin": "none, so any magnetic order is left out", "terminating_element": null, "segregated_element": null, "method": "Periodic cells of alternating semiconductor and contact, each with two interfaces and its own orientation of the contact, which takes the strain. The learned potential PET-MAD chose each cell's endings and arrangement. The DFT code then relaxed all but the semiconductor's middle in r²SCAN (PAW, 480 eV). A barrier joins r²SCAN's Fermi level to the bulk's HSE06 band edges through the electrostatic potential in that middle. It and the interface energy are means of the cell's two interfaces. The interface energy is against the bulk semiconductor and the strained contact, whose strain energy is the learned potential's, at the chemical potentials given, which are in the middle of any range that is left free, and against the pure element for any added atoms. That with no reservoir has each cell at the potentials that favour it least, of those that the two crystals allow. A relaxation has settled once its forces are under 0.12 eV/Å and the next step promises under 0.03 eV, or once they are under 0.35 eV/Å and two steps have gained under 0.03 eV.", "check_against_measurements": {"summary": "This method failed its comparison with measurements on such contacts. Against published electron barriers of 28 contacts on ZnO and β-Ga₂O₃, it was 0.57 eV off (root mean square), and 0.28 eV too low on average. The difference between two contacts was 0.75 eV off, which is worse than the 0.25 eV of predicting none, as it makes barriers vary with the metal far more than measured ones do. Compounds and interface energies are unchecked. That comparison came before the search was made to favour stoichiometric faces, and a rerun of most of its cases was still worse than predicting none. The calculated gaps of ZnO and β-Ga₂O₃ are only 2.50 and 4.19 eV, against a measured 3.35 (as quoted in Allen's thesis, University of Canterbury, 2008) and 4.88 (as quoted by Mock et al., Physical Review B 96, 245205, 2017), so hole barriers are probably too low. So these values are this method's, and aren't known to be a real contact's.", "properties": {}}, "notes": ["every interface is clean and at 0 K; the search lets the outer 3 to 4 Å of each crystal mix, which for a reactive metal can take up most or all of the contact, as that may be only 11 Å thick", "the search is short and can miss the lowest arrangement, and the barriers have no image lowering or band bending", "the k-mesh is shifted to leave out the zone's centre, so states at a band's very edge aren't sampled; a negative barrier means that the Fermi level lies in the band, and its size is rough", "in choosing the cells, any more or less O than a stoichiometric face has was priced at whichever end of the semiconductor's range of chemical potentials favours it least"], "caution": "Some of these results are doubtful; see the notes after them.", "electron_barrier_eV": 0.15, "hole_barrier_eV": 4.04, "hse06_band_gap_eV": 4.19, "interface_energy_J_per_m2": -2.93, "interface_energy_with_no_reservoir_J_per_m2": -1.02, "values_are": "means over the cells", "cells_without_a_result": 0, "barrier_standard_error_eV": 0.26, "barrier_standard_error_is": "from the difference between a cell's two interfaces", "chemical_potentials_against_the_elements_eV": {"Ga": -2.61, "O": -1.74, "Ti": -0.16, "Cu": -0.11}, "cells": [{"contact_face": "(001)", "contact_strains_percent": [1.2, -5.7], "area_angstrom2": 74.5, "formula": "Cu48Ga63O104Ti48", "electron_barrier_eV": 0.37, "hole_barrier_eV": 3.82, "interface_energy_J_per_m2": -3.2, "rough_electron_barriers_at_the_semiconductors_upper_and_lower_faces_from_the_field_in_its_middle_eV": [0.79, -0.06], "k_mesh": [4, 2, 1], "largest_force_eV_per_angstrom": 0.033, "relaxation_settled": true, "thickest_mixed_layer_angstrom": 1.2, "contact_atoms": 96, "contact_atoms_over_3.6_angstrom_from_the_semiconductors": 56, "structure_from_the_learned_potential": {"lattice_angstrom": [[-1.519, 6.128, 0.0], [-12.153, 0.0, 0.0], [5.209, -1.916, 41.371]], "species": ["Cu", "Cu", "Cu", "Cu", "Cu", "Cu", "Cu", "Cu", "Ti", "Ti", "Ti", "Ti", "Ti", "Ti", "Ti", "Ti", "O", "O", "Ti", "O", "Ti", "O", "Ti", "Ti", "Ti", "Ti", "Ti", "Ti", "O", "O", "O", "O", "O", "Ga", "Ga", "O", "Ga", "O", "O", "Ga", "Ga", "O", "Ga", "Ga", "Ga", "O", "O", "O", "O", "O", "O", "O", "O", "Ga", "Ga", "Ga", "Ga", "O", "O", "O", "O", "Ga", "Ga", "Ga", "Ga", "O", "O", "O", "O", "O", "O", "O", "O", "Ga", "Ga", "Ga", "Ga", "O", "O", "O", "O", "Ga", "Ga", "Ga", "Ga", "O", "O", "O", "O", "O", "O", "O", "O", "Ga", "Ga", "Ga", "Ga", "O", "O", "O", "O", "Ga", "Ga", "Ga", "Ga", "O", "O", "O", "O", "O", "O", "O", "O", "Ga", "Ga", "Ga", "Ga", "O", "O", "O", "O", "Ga", "Ga", "Ga", "Ga", "O", "O", "O", "O", "O", "O", "O", "O", "Ga", "Ga", "Ga", "Ga", "O", "O", "O", "O", "Ga", "Ga", "Ga", "Ga", "O", "O", "O", "O", "O", "O", "O", "O", "Ga", "Ga", "Ga", "Ga", "O", "O", "O", "O", "Ga", "Ga", "Ga", "Ga", "O", "O", "O", "O", "O", "O", "O", "O", "Ga", "Ga", "Ga", "Ga", "Ga", "Ga", "O", "Ga", "O", "O", "O", "O", "Ti", "Ti", "Ti", "Ti", "Ti", "Ti", "Ti", "O", "O", "Ti", "O", "O", "O", "O", "Ti", "Ti", "Ti", "Ti", "Ti", "Ti", "Ti", "Ti", "Cu", "Cu", "Cu", "Cu", "Cu", "Cu", "Cu", "Cu", "Cu", "Cu", "Cu", "Cu", "Cu", "Cu", "Cu", "Cu", "Ti", "Ti", "Ti", "Ti", "Ti", "Ti", "Ti", "Ti", "Cu", "Cu", "Cu", "Cu", "Cu", "Cu", "Cu", "Cu", "Cu", "Cu", "Cu", "Cu", "Cu", "Cu", "Cu", "Cu", "Ti", "Ti", "Ti", "Ti", "Ti", "Ti", "Ti", "Ti", "Cu", "Cu", "Cu", "Cu", "Cu", "Cu", "Cu", "Cu"], "cartesian_positions_angstrom": [[-5.089, 0.547, -15.929], [-2.062, 1.478, -15.901], [-8.77, 2.811, -15.932], [-9.468, 5.955, -15.927], [-5.699, 3.732, -15.923], [-11.537, 2.096, -15.859], [-2.903, 4.362, -15.82], [-12.271, 5.131, -15.756], [-7.697, 4.758, -14.635], [-6.851, 1.793, -14.57], [-4.694, 5.69, -14.551], [-3.93, 2.502, -14.4], [-9.706, 0.909, -14.346], [-10.501, 3.93, -14.347], [-0.364, 0.222, -14.225], [-1.149, 3.202, -14.123], [-0.743, 1.689, -12.899], [-7.638, 4.897, -12.688], [-5.897, 3.683, -12.606], [-4.918, 5.53, -12.624], [-5.144, 0.54, -12.532], [-6.786, 1.739, -12.52], [-8.473, 2.953, -12.492], [-9.298, 6.043, -12.476], [-12.109, 5.171, -12.434], [-3.116, 4.642, -12.365], [-2.483, 1.232, -12.21], [-11.111, 1.822, -12.208], [-10.391, 3.947, -11.986], [-10.733, 0.26, -10.894], [-1.575, 0.01, -10.847], [-4.666, 0.31, -10.693], [-7.663, 0.04, -10.596], [-1.478, 3.533, -10.467], [-4.506, 3.262, -10.296], [-12.038, 2.392, -10.228], [-7.256, 3.493, -10.184], [-9.024, 2.388, -10.188], [-2.857, 2.19, -10.13], [-10.504, 3.465, -10.038], [-12.21, 0.422, -9.556], [-5.974, 2.33, -9.501], [-9.108, 0.552, -9.455], [-3.069, 0.36, -9.437], [-6.102, 0.465, -9.392], [-1.475, 4.679, -8.906], [-4.514, 4.63, -8.85], [-10.687, 4.763, -8.83], [-7.583, 4.705, -8.781], [-10.644, 0.687, -8.23], [-1.48, 0.608, -8.195], [-7.644, 0.637, -8.067], [-4.502, 0.572, -8.063], [-3.034, 4.79, -7.462], [-12.187, 4.83, -7.443], [-6.05, 4.826, -7.376], [-9.107, 4.878, -7.362], [-9.132, 2.941, -7.243], [-12.157, 2.906, -7.252], [-3.029, 2.884, -7.228], [-6.07, 2.96, -6.978], [-1.512, 1.926, -6.832], [-4.552, 1.945, -6.785], [-10.642, 1.961, -6.814], [-7.606, 1.996, -6.772], [-1.525, 5.187, -6.303], [-10.669, 5.185, -6.285], [-7.597, 5.226, -6.254], [-4.51, 5.199, -6.277], [-10.635, 1.492, -5.065], [-7.617, 1.473, -5.036], [-4.547, 1.466, -5.032], [-1.509, 1.496, -5.065], [-1.519, 4.751, -4.484], [-10.634, 4.751, -4.484], [-7.596, 4.751, -4.484], [-4.557, 4.751, -4.484], [-12.153, 3.757, -4.196], [-9.115, 3.757, -4.196], [-6.076, 3.757, -4.196], [-3.038, 3.757, -4.196], [-12.153, 1.848, -3.866], [-9.115, 1.848, -3.866], [-6.076, 1.848, -3.866], [-3.038, 1.848, -3.866], [-1.519, 6.085, -3.178], [-10.634, 6.085, -3.178], [-7.596, 6.085, -3.178], [-4.557, 6.085, -3.178], [-10.634, 2.013, -2.462], [-7.596, 2.013, -2.462], [-4.557, 2.013, -2.462], [-1.519, 2.013, -2.462], [-10.634, 0.123, -1.775], [-7.596, 0.123, -1.775], [-4.557, 0.123, -1.775], [-1.519, 0.123, -1.775], [-12.153, 4.341, -1.445], [-9.115, 4.341, -1.445], [-6.076, 4.341, -1.445], [-3.038, 4.341, -1.445], [-10.634, 3.348, -1.156], [-7.596, 3.348, -1.156], [-4.557, 3.348, -1.156], [-1.519, 3.348, -1.156], [-12.153, 0.476, -0.616], [-9.115, 0.476, -0.616], [-6.076, 0.476, -0.616], [-3.038, 0.476, -0.616], [-10.634, 2.88, 0.616], [-7.596, 2.88, 0.616], [-4.557, 2.88, 0.616], [-1.519, 2.88, 0.616], [-12.153, 0.008, 1.156], [-9.115, 0.008, 1.156], [-6.076, 0.008, 1.156], [-3.038, 0.008, 1.156], [-12.153, 5.143, 1.445], [-9.115, 5.143, 1.445], [-6.076, 5.143, 1.445], [-3.038, 5.143, 1.445], [-12.153, 3.233, 1.775], [-9.115, 3.233, 1.775], [-6.076, 3.233, 1.775], [-3.038, 3.233, 1.775], [-12.153, 1.343, 2.462], [-9.115, 1.343, 2.462], [-6.076, 1.343, 2.462], [-3.038, 1.343, 2.462], [-10.634, 3.399, 3.178], [-7.596, 3.399, 3.178], [-4.557, 3.399, 3.178], [-1.519, 3.399, 3.178], [-10.634, 1.509, 3.866], [-7.596, 1.509, 3.866], [-4.557, 1.509, 3.866], [-1.519, 1.509, 3.866], [-12.153, 5.727, 4.196], [-9.115, 5.727, 4.196], [-6.076, 5.727, 4.196], [-3.038, 5.727, 4.196], [-10.634, 4.734, 4.484], [-7.596, 4.734, 4.484], [-4.557, 4.734, 4.484], [-1.519, 4.734, 4.484], [-12.161, 1.907, 5.021], [-9.123, 1.863, 5.043], [-6.072, 1.871, 5.058], [-3.022, 1.881, 5.039], [-10.611, 4.279, 6.261], [-7.577, 4.25, 6.257], [-4.603, 4.259, 6.269], [-1.532, 4.27, 6.276], [-3.005, 1.421, 6.786], [-12.142, 1.462, 6.762], [-9.128, 1.414, 6.808], [-6.087, 1.462, 6.84], [-4.545, 0.514, 7.18], [-10.667, 0.463, 7.147], [-7.597, 0.496, 7.188], [-1.478, 0.474, 7.227], [-12.125, 4.686, 7.369], [-3.107, 4.624, 7.401], [-9.084, 4.704, 7.457], [-6.105, 4.704, 7.52], [-2.996, 2.748, 8.162], [-12.143, 2.707, 8.182], [-9.245, 2.679, 8.188], [-6.0, 2.6, 8.388], [-7.617, 4.733, 8.715], [-10.688, 4.905, 8.696], [-4.554, 4.927, 8.72], [-1.51, 4.833, 8.76], [-4.43, 2.205, 9.435], [-1.447, 3.036, 9.493], [-7.734, 3.031, 9.516], [-10.65, 2.792, 9.555], [-0.46, 0.192, 9.75], [-2.99, 0.125, 9.996], [-10.891, 0.848, 10.269], [-11.076, 5.355, 10.428], [-3.897, 3.429, 11.066], [-9.35, 5.876, 11.073], [-6.649, 4.839, 11.338], [-5.837, 1.804, 11.357], [-5.477, 3.53, 12.177], [-8.399, 4.66, 12.25], [-2.514, 2.87, 12.296], [-7.53, 1.238, 12.182], [-11.969, 3.632, 12.208], [-4.646, 0.417, 11.975], [-11.105, 0.462, 12.359], [-0.687, 1.712, 12.337], [-1.553, 4.79, 12.271], [-1.692, -0.071, 12.399], [-4.866, 5.437, 13.166], [-7.485, 3.054, 12.923], [-10.151, 3.951, 12.954], [-9.389, 1.06, 12.946], [-10.572, 5.537, 14.182], [-9.898, 2.481, 14.269], [-0.617, 1.728, 14.384], [-1.39, 4.778, 14.363], [-3.523, 0.979, 14.415], [-6.297, 0.134, 14.533], [-4.302, 4.09, 14.548], [-6.968, 3.291, 14.718], [-3.156, 5.952, 15.948], [-10.939, 0.523, 15.787], [-11.68, 3.685, 15.836], [-8.076, 1.395, 15.943], [-8.926, 4.307, 15.963], [-2.384, 2.904, 15.884], [-5.987, 5.314, 16.104], [-5.277, 1.985, 16.08], [-0.554, 1.744, 17.147], [-1.334, 4.792, 17.144], [-4.223, 3.972, 17.248], [-7.016, 3.335, 17.328], [-9.994, 2.399, 17.123], [-3.342, 1.054, 17.256], [-6.411, 0.09, 17.283], [-10.659, 5.607, 17.12], [-11.691, 3.66, 18.603], [-10.965, 0.544, 18.598], [-3.132, 5.933, 18.641], [-5.977, 5.234, 18.7], [-8.946, 4.343, 18.653], [-2.341, 2.911, 18.635], [-5.258, 2.059, 18.692], [-8.132, 1.378, 18.635], [-0.56, 1.743, 20.087], [-1.346, 4.781, 20.089], [-4.2, 3.979, 20.092], [-7.017, 3.336, 20.06], [-9.989, 2.398, 20.088], [-3.372, 1.033, 20.089], [-6.386, 0.105, 20.088], [-10.644, 5.623, 20.08], [-11.666, 3.696, 21.35], [-10.964, 0.519, 21.372], [-3.153, 5.936, 21.355], [-5.983, 5.239, 21.329], [-8.921, 4.301, 21.327], [-2.367, 2.892, 21.378], [-5.297, 2.048, 21.333], [-8.069, 1.439, 21.316], [-0.555, 1.745, 22.782], [-1.349, 4.782, 22.808], [-4.228, 4.024, 22.778], [-7.055, 3.291, 22.769], [-9.901, 2.458, 22.825], [-3.484, 0.957, 22.78], [-6.335, 0.168, 22.786], [-10.596, 5.598, 22.77], [-11.611, 3.741, 24.192], [-10.922, 0.518, 24.242], [-3.164, 6.001, 24.173], [-6.087, 5.129, 24.221], [-8.847, 4.346, 24.282], [-2.425, 2.817, 24.151], [-5.309, 2.113, 24.223], [-8.029, 1.429, 24.23]]}, "structure_relaxed_in_r2scan": {"lattice_angstrom": [[-1.519, 6.128, 0.0], [-12.153, 0.0, 0.0], [5.212, -1.916, 41.246]], "species": ["Cu", "Cu", "Cu", "Cu", "Cu", "Cu", "Cu", "Cu", "Ti", "Ti", "Ti", "Ti", "Ti", "Ti", "Ti", "Ti", "O", "O", "Ti", "O", "Ti", "O", "Ti", "Ti", "Ti", "Ti", "Ti", "Ti", "O", "O", "O", "O", "O", "Ga", "Ga", "O", "Ga", "O", "O", "Ga", "Ga", "O", "Ga", "Ga", "Ga", "O", "O", "O", "O", "O", "O", "O", "O", "Ga", "Ga", "Ga", "Ga", "O", "O", "O", "O", "Ga", "Ga", "Ga", "Ga", "O", "O", "O", "O", "O", "O", "O", "O", "Ga", "Ga", "Ga", "Ga", "O", "O", "O", "O", "Ga", "Ga", "Ga", "Ga", "O", "O", "O", "O", "O", "O", "O", "O", "Ga", "Ga", "Ga", "Ga", "O", "O", "O", "O", "Ga", "Ga", "Ga", "Ga", "O", "O", "O", "O", "O", "O", "O", "O", "Ga", "Ga", "Ga", "Ga", "O", "O", "O", "O", "Ga", "Ga", "Ga", "Ga", "O", "O", "O", "O", "O", "O", "O", "O", "Ga", "Ga", "Ga", "Ga", "O", "O", "O", "O", "Ga", "Ga", "Ga", "Ga", "O", "O", "O", "O", "O", "O", "O", "O", "Ga", "Ga", "Ga", "Ga", "O", "O", "O", "O", "Ga", "Ga", "Ga", "Ga", "O", "O", "O", "O", "O", "O", "O", "O", "Ga", "Ga", "Ga", "Ga", "Ga", "Ga", "O", "Ga", "O", "O", "O", "O", "Ti", "Ti", "Ti", "Ti", "Ti", "Ti", "Ti", "O", "O", "Ti", "O", "O", "O", "O", "Ti", "Ti", "Ti", "Ti", "Ti", "Ti", "Ti", "Ti", "Cu", "Cu", "Cu", "Cu", "Cu", "Cu", "Cu", "Cu", "Cu", "Cu", "Cu", "Cu", "Cu", "Cu", "Cu", "Cu", "Ti", "Ti", "Ti", "Ti", "Ti", "Ti", "Ti", "Ti", "Cu", "Cu", "Cu", "Cu", "Cu", "Cu", "Cu", "Cu", "Cu", "Cu", "Cu", "Cu", "Cu", "Cu", "Cu", "Cu", "Ti", "Ti", "Ti", "Ti", "Ti", "Ti", "Ti", "Ti", "Cu", "Cu", "Cu", "Cu", "Cu", "Cu", "Cu", "Cu"], "cartesian_positions_angstrom": [[-4.988, 0.577, -15.844], [-2.087, 1.403, -15.856], [-8.696, 2.832, -15.851], [-9.481, 5.9, -15.84], [-5.724, 3.664, -15.845], [-11.522, 2.079, -15.822], [-2.85, 4.373, -15.773], [-12.254, 5.127, -15.723], [-7.65, 4.78, -14.574], [-6.83, 1.732, -14.493], [-4.663, 5.6, -14.485], [-3.882, 2.497, -14.31], [-9.695, 0.929, -14.307], [-10.494, 3.905, -14.264], [-0.367, 0.212, -14.218], [-1.113, 3.187, -14.094], [-0.727, 1.659, -12.881], [-7.573, 4.877, -12.646], [-5.846, 3.648, -12.639], [-4.917, 5.499, -12.552], [-5.107, 0.581, -12.558], [-6.785, 1.713, -12.426], [-8.476, 2.888, -12.559], [-9.3, 5.989, -12.543], [-12.101, 5.2, -12.442], [-3.11, 4.573, -12.397], [-2.453, 1.188, -12.232], [-11.127, 1.898, -12.195], [-10.327, 3.996, -11.963], [-10.742, 0.235, -10.833], [-1.572, -0.011, -10.796], [-4.672, 0.32, -10.654], [-7.68, 0.005, -10.582], [-1.47, 3.537, -10.453], [-4.498, 3.233, -10.302], [-11.994, 2.422, -10.24], [-7.271, 3.494, -10.179], [-9.021, 2.388, -10.18], [-2.839, 2.184, -10.142], [-10.462, 3.516, -10.049], [-12.219, 0.416, -9.561], [-5.984, 2.325, -9.502], [-9.128, 0.55, -9.487], [-3.085, 0.349, -9.468], [-6.135, 0.457, -9.438], [-1.48, 4.674, -8.858], [-4.528, 4.633, -8.817], [-10.682, 4.759, -8.786], [-7.596, 4.711, -8.741], [-10.642, 0.683, -8.193], [-1.475, 0.617, -8.176], [-7.657, 0.651, -8.054], [-4.494, 0.585, -8.044], [-3.036, 4.81, -7.466], [-12.188, 4.848, -7.439], [-6.048, 4.848, -7.389], [-9.107, 4.904, -7.366], [-9.134, 2.962, -7.184], [-12.159, 2.921, -7.192], [-3.031, 2.905, -7.171], [-6.072, 2.978, -6.95], [-1.517, 1.93, -6.833], [-4.559, 1.952, -6.793], [-10.641, 1.966, -6.814], [-7.604, 2.006, -6.78], [-1.524, 5.2, -6.278], [-10.669, 5.198, -6.263], [-7.596, 5.243, -6.234], [-4.509, 5.209, -6.255], [-10.635, 1.506, -5.046], [-7.614, 1.496, -5.023], [-4.549, 1.49, -5.018], [-1.511, 1.509, -5.046], [-1.519, 4.751, -4.484], [-10.634, 4.751, -4.484], [-7.596, 4.751, -4.484], [-4.557, 4.751, -4.484], [-12.153, 3.757, -4.196], [-9.115, 3.757, -4.196], [-6.076, 3.757, -4.196], [-3.038, 3.757, -4.196], [-12.153, 1.848, -3.866], [-9.115, 1.848, -3.866], [-6.076, 1.848, -3.866], [-3.038, 1.848, -3.866], [-1.519, 6.085, -3.178], [-10.634, 6.085, -3.178], [-7.596, 6.085, -3.178], [-4.557, 6.085, -3.178], [-10.634, 2.013, -2.462], [-7.596, 2.013, -2.462], [-4.557, 2.013, -2.462], [-1.519, 2.013, -2.462], [-10.634, 0.123, -1.775], [-7.596, 0.123, -1.775], [-4.557, 0.123, -1.775], [-1.519, 0.123, -1.775], [-12.153, 4.341, -1.445], [-9.115, 4.341, -1.445], [-6.076, 4.341, -1.445], [-3.038, 4.341, -1.445], [-10.634, 3.348, -1.156], [-7.596, 3.348, -1.156], [-4.557, 3.348, -1.156], [-1.519, 3.348, -1.156], [-12.153, 0.476, -0.616], [-9.115, 0.476, -0.616], [-6.076, 0.476, -0.616], [-3.038, 0.476, -0.616], [-10.634, 2.88, 0.616], [-7.596, 2.88, 0.616], [-4.557, 2.88, 0.616], [-1.519, 2.88, 0.616], [-12.153, 0.008, 1.156], [-9.115, 0.008, 1.156], [-6.076, 0.008, 1.156], [-3.038, 0.008, 1.156], [-12.153, 5.143, 1.445], [-9.115, 5.143, 1.445], [-6.076, 5.143, 1.445], [-3.038, 5.143, 1.445], [-12.153, 3.233, 1.775], [-9.115, 3.233, 1.775], [-6.076, 3.233, 1.775], [-3.038, 3.233, 1.775], [-12.153, 1.343, 2.462], [-9.115, 1.343, 2.462], [-6.076, 1.343, 2.462], [-3.038, 1.343, 2.462], [-10.634, 3.399, 3.178], [-7.596, 3.399, 3.178], [-4.557, 3.399, 3.178], [-1.519, 3.399, 3.178], [-10.634, 1.509, 3.866], [-7.596, 1.509, 3.866], [-4.557, 1.509, 3.866], [-1.519, 1.509, 3.866], [-12.153, 5.727, 4.196], [-9.115, 5.727, 4.196], [-6.076, 5.727, 4.196], [-3.038, 5.727, 4.196], [-10.634, 4.734, 4.484], [-7.596, 4.734, 4.484], [-4.557, 4.734, 4.484], [-1.519, 4.734, 4.484], [-12.161, 1.893, 4.998], [-9.125, 1.848, 5.027], [-6.074, 1.862, 5.036], [-3.029, 1.868, 5.011], [-10.615, 4.264, 6.245], [-7.585, 4.228, 6.244], [-4.608, 4.252, 6.253], [-1.526, 4.263, 6.252], [-3.026, 1.398, 6.768], [-12.152, 1.452, 6.757], [-9.137, 1.418, 6.819], [-6.092, 1.473, 6.84], [-4.568, 0.488, 7.126], [-10.674, 0.45, 7.094], [-7.598, 0.488, 7.13], [-1.493, 0.452, 7.131], [-12.131, 4.672, 7.381], [-3.105, 4.62, 7.399], [-9.098, 4.697, 7.464], [-6.105, 4.692, 7.533], [-3.011, 2.749, 8.083], [-12.142, 2.714, 8.14], [-9.255, 2.673, 8.196], [-5.992, 2.609, 8.372], [-7.625, 4.728, 8.702], [-10.692, 4.94, 8.668], [-4.552, 4.959, 8.704], [-1.522, 4.81, 8.75], [-4.408, 2.192, 9.425], [-1.481, 2.959, 9.464], [-7.742, 3.037, 9.544], [-10.68, 2.765, 9.583], [-0.459, 0.159, 9.795], [-2.94, 0.148, 10.024], [-10.887, 0.78, 10.313], [-11.032, 5.33, 10.434], [-3.865, 3.374, 11.016], [-9.305, 5.858, 11.034], [-6.634, 4.806, 11.306], [-5.812, 1.802, 11.364], [-5.411, 3.541, 12.142], [-8.35, 4.644, 12.244], [-2.445, 2.83, 12.245], [-7.49, 1.213, 12.146], [-11.905, 3.609, 12.287], [-4.621, 0.386, 11.986], [-11.098, 0.416, 12.35], [-0.706, 1.686, 12.313], [-1.517, 4.744, 12.218], [-1.676, -0.136, 12.486], [-4.878, 5.414, 13.163], [-7.489, 3.019, 12.916], [-10.102, 3.945, 12.924], [-9.357, 1.022, 12.886], [-10.511, 5.543, 14.143], [-9.829, 2.449, 14.205], [-0.568, 1.737, 14.354], [-1.361, 4.736, 14.326], [-3.535, 0.988, 14.394], [-6.224, 0.108, 14.478], [-4.292, 4.051, 14.52], [-6.927, 3.261, 14.684], [-3.098, 5.959, 15.871], [-10.887, 0.533, 15.766], [-11.62, 3.655, 15.797], [-8.057, 1.325, 15.912], [-8.888, 4.336, 15.931], [-2.362, 2.874, 15.881], [-5.974, 5.256, 16.073], [-5.22, 2.008, 16.055], [-0.518, 1.734, 17.103], [-1.288, 4.779, 17.085], [-4.177, 4.003, 17.218], [-7.006, 3.289, 17.286], [-9.916, 2.413, 17.092], [-3.331, 0.982, 17.215], [-6.343, 0.109, 17.251], [-10.638, 5.573, 17.106], [-11.662, 3.64, 18.555], [-10.923, 0.547, 18.555], [-3.079, 5.926, 18.578], [-5.956, 5.202, 18.671], [-8.898, 4.349, 18.622], [-2.315, 2.885, 18.585], [-5.212, 2.062, 18.651], [-8.096, 1.345, 18.604], [-0.545, 1.727, 20.047], [-1.308, 4.77, 20.049], [-4.162, 3.991, 20.048], [-7.0, 3.288, 20.047], [-9.927, 2.424, 20.05], [-3.352, 0.985, 20.055], [-6.325, 0.127, 20.056], [-10.627, 5.582, 20.051], [-11.65, 3.656, 21.292], [-10.929, 0.537, 21.291], [-3.118, 5.914, 21.297], [-5.966, 5.198, 21.296], [-8.859, 4.327, 21.29], [-2.352, 2.878, 21.31], [-5.236, 2.056, 21.291], [-8.052, 1.393, 21.28], [-0.546, 1.716, 22.727], [-1.302, 4.784, 22.736], [-4.202, 4.003, 22.73], [-7.018, 3.258, 22.753], [-9.867, 2.455, 22.753], [-3.433, 0.943, 22.739], [-6.3, 0.163, 22.732], [-10.591, 5.578, 22.728], [-11.611, 3.661, 24.135], [-10.892, 0.56, 24.182], [-3.136, 5.922, 24.136], [-6.033, 5.148, 24.166], [-8.816, 4.35, 24.188], [-2.383, 2.863, 24.105], [-5.268, 2.075, 24.173], [-8.03, 1.382, 24.183]]}}, {"contact_face": "(001)", "contact_strains_percent": [-1.9, -2.7], "area_angstrom2": 74.5, "formula": "Cu48Ga64O104Ti47", "electron_barrier_eV": -0.07, "hole_barrier_eV": 4.26, "interface_energy_J_per_m2": -2.66, "rough_electron_barriers_at_the_semiconductors_upper_and_lower_faces_from_the_field_in_its_middle_eV": [0.24, -0.38], "k_mesh": [4, 2, 1], "largest_force_eV_per_angstrom": 0.108, "relaxation_settled": true, "thickest_mixed_layer_angstrom": 2.1, "contact_atoms": 95, "contact_atoms_over_3.6_angstrom_from_the_semiconductors": 57, "structure_from_the_learned_potential": {"lattice_angstrom": [[-6.077, 0.0, 0.0], [0.0, -12.256, 0.0], [2.838, -2.196, 41.017]], "species": ["Cu", "Cu", "Cu", "Cu", "Cu", "Cu", "Cu", "Cu", "Ti", "Ti", "Ti", "Ti", "Ti", "Ti", "Ti", "Ti", "O", "Ti", "Ti", "Ti", "Ti", "Ti", "Ti", "Ti", "Ti", "O", "O", "O", "O", "O", "O", "O", "O", "Ga", "Ga", "Ga", "Ga", "O", "O", "Ga", "Ga", "Ga", "Ga", "O", "O", "O", "O", "O", "O", "O", "O", "Ga", "Ga", "Ga", "Ga", "O", "O", "O", "O", "Ga", "Ga", "Ga", "Ga", "O", "O", "O", "O", "O", "O", "O", "O", "Ga", "Ga", "Ga", "Ga", "O", "O", "O", "O", "Ga", "Ga", "Ga", "Ga", "O", "O", "O", "O", "O", "O", "O", "O", "Ga", "Ga", "Ga", "Ga", "O", "O", "O", "O", "Ga", "Ga", "Ga", "Ga", "O", "O", "O", "O", "O", "O", "O", "O", "Ga", "Ga", "Ga", "Ga", "O", "O", "O", "O", "Ga", "Ga", "Ga", "Ga", "O", "O", "O", "O", "O", "O", "O", "O", "Ga", "Ga", "Ga", "Ga", "O", "O", "O", "O", "Ga", "Ga", "Ga", "Ga", "O", "O", "O", "O", "O", "O", "O", "O", "Ga", "Ga", "Ga", "Ga", "O", "O", "O", "O", "Ga", "Ga", "Ga", "Ga", "O", "O", "O", "O", "O", "O", "O", "O", "Ga", "Ga", "Ga", "Ga", "O", "Ga", "Ga", "O", "Ga", "O", "Ga", "O", "O", "O", "Ti", "Ti", "O", "Ti", "O", "Ti", "O", "O", "Ti", "O", "Ti", "Ti", "O", "Ti", "Ti", "O", "Ti", "Ti", "Ti", "Ti", "Ti", "Ti", "Cu", "Cu", "Cu", "Cu", "Cu", "Cu", "Cu", "Cu", "Cu", "Cu", "Cu", "Cu", "Cu", "Cu", "Cu", "Cu", "Ti", "Ti", "Ti", "Ti", "Ti", "Ti", "Ti", "Ti", "Cu", "Cu", "Cu", "Cu", "Cu", "Cu", "Cu", "Cu", "Cu", "Cu", "Cu", "Cu", "Cu", "Cu", "Cu", "Cu", "Ti", "Ti", "Ti", "Ti", "Ti", "Ti", "Ti", "Ti", "Cu", "Cu", "Cu", "Cu", "Cu", "Cu", "Cu", "Cu"], "cartesian_positions_angstrom": [[-2.776, -10.518, -15.829], [-5.816, -10.512, -15.822], [-2.75, -4.377, -15.787], [-5.79, -4.4, -15.782], [-2.791, -7.493, -15.747], [-5.765, -1.378, -15.696], [-5.838, -7.491, -15.732], [-2.719, -1.401, -15.667], [-4.239, -12.027, -14.318], [-1.196, -12.018, -14.312], [-4.345, -9.05, -14.323], [-1.326, -9.049, -14.319], [-4.29, -5.911, -14.29], [-1.297, -5.899, -14.283], [-1.178, -2.962, -14.157], [-4.205, -2.973, -14.151], [-5.729, -2.976, -12.899], [-5.89, -7.48, -12.63], [-2.852, -7.426, -12.586], [-2.581, -1.17, -12.446], [-5.618, -1.082, -12.416], [-5.886, -10.516, -12.35], [-2.841, -10.567, -12.324], [-5.782, -4.801, -12.201], [-2.74, -4.646, -12.153], [-1.389, -8.885, -11.989], [-4.418, -8.882, -11.987], [-2.487, -12.028, -11.063], [-5.505, -11.962, -11.05], [-5.872, -6.526, -10.818], [-2.834, -6.502, -10.798], [-4.28, -4.319, -10.742], [-1.2, -4.311, -10.736], [-4.013, -2.382, -10.598], [-0.981, -2.362, -10.541], [-4.588, -8.868, -10.068], [-1.557, -8.864, -10.066], [-3.074, -9.9, -9.945], [-0.04, -9.876, -9.918], [-1.368, -5.84, -9.618], [-4.414, -5.842, -9.616], [-3.108, -11.817, -9.327], [-0.071, -11.793, -9.319], [-3.312, -1.416, -8.85], [-0.292, -1.396, -8.842], [-4.495, -7.618, -8.76], [-1.462, -7.614, -8.759], [-2.974, -5.533, -8.266], [-6.01, -5.538, -8.265], [-1.597, -11.54, -8.161], [-4.628, -11.553, -8.159], [-3.003, -7.378, -7.384], [-6.041, -7.383, -7.383], [-4.607, -1.391, -7.416], [-1.571, -1.387, -7.405], [-1.549, -3.295, -7.307], [-4.589, -3.295, -7.306], [-3.044, -9.295, -7.137], [-0.003, -9.298, -7.131], [-3.065, -4.242, -6.864], [-0.026, -4.243, -6.863], [-1.528, -10.252, -6.761], [-4.563, -10.256, -6.761], [-4.531, -6.99, -6.268], [-3.062, -0.977, -6.302], [-1.492, -6.991, -6.267], [-0.02, -0.979, -6.302], [-4.558, -10.798, -5.047], [-3.045, -4.627, -5.086], [-1.52, -10.798, -5.048], [-0.007, -4.629, -5.085], [-4.557, -7.505, -4.484], [-3.038, -1.377, -4.484], [-1.519, -7.505, -4.484], [0.0, -1.377, -4.484], [-4.557, -2.371, -4.196], [-3.038, -8.498, -4.196], [-1.519, -2.371, -4.196], [0.0, -8.498, -4.196], [-4.557, -4.28, -3.866], [-3.038, -10.408, -3.866], [-1.519, -4.28, -3.866], [0.0, -10.408, -3.866], [-4.557, -6.171, -3.178], [-3.038, -0.043, -3.178], [-1.519, -6.171, -3.178], [0.0, -0.043, -3.178], [-4.557, -10.242, -2.462], [-3.038, -4.115, -2.462], [-1.519, -10.242, -2.462], [0.0, -4.115, -2.462], [-4.557, -12.133, -1.775], [-3.038, -6.005, -1.775], [-1.519, -12.133, -1.775], [0.0, -6.005, -1.775], [-4.557, -1.787, -1.445], [-3.038, -7.915, -1.445], [-1.519, -1.787, -1.445], [0.0, -7.915, -1.445], [-4.557, -8.908, -1.156], [-3.038, -2.78, -1.156], [-1.519, -8.908, -1.156], [0.0, -2.78, -1.156], [-4.557, -5.652, -0.616], [-3.038, -11.78, -0.616], [-1.519, -5.652, -0.616], [0.0, -11.78, -0.616], [-4.557, -9.376, 0.616], [-3.038, -3.248, 0.616], [-1.519, -9.376, 0.616], [0.0, -3.248, 0.616], [-4.557, -6.119, 1.156], [-3.038, -12.247, 1.156], [-1.519, -6.119, 1.156], [0.0, -12.247, 1.156], [-4.557, -0.985, 1.445], [-3.038, -7.113, 1.445], [-1.519, -0.985, 1.445], [0.0, -7.113, 1.445], [-4.557, -2.894, 1.775], [-3.038, -9.022, 1.775], [-1.519, -2.894, 1.775], [0.0, -9.022, 1.775], [-4.557, -4.785, 2.462], [-3.038, -10.913, 2.462], [-1.519, -4.785, 2.462], [0.0, -10.913, 2.462], [-4.557, -8.857, 3.178], [-3.038, -2.729, 3.178], [-1.519, -8.857, 3.178], [0.0, -2.729, 3.178], [-4.557, -10.747, 3.866], [-3.038, -4.619, 3.866], [-1.519, -10.747, 3.866], [0.0, -4.619, 3.866], [-4.557, -0.401, 4.196], [-3.038, -6.529, 4.196], [-1.519, -0.401, 4.196], [0.0, -6.529, 4.196], [-4.557, -7.522, 4.484], [-3.038, -1.394, 4.484], [-1.519, -7.522, 4.484], [0.0, -1.394, 4.484], [-4.564, -4.222, 5.033], [-3.042, -10.394, 5.063], [-1.528, -4.224, 5.037], [0.004, -10.394, 5.064], [-4.52, -8.003, 6.266], [-3.042, -1.856, 6.287], [-1.514, -7.996, 6.276], [0.005, -1.839, 6.299], [-4.595, -4.711, 6.779], [-1.554, -4.715, 6.785], [-0.005, -10.856, 6.822], [-3.047, -10.826, 6.828], [-0.036, -5.672, 7.087], [-3.08, -5.662, 7.126], [-1.532, -11.826, 7.181], [-4.557, -11.807, 7.264], [0.01, -7.576, 7.32], [-3.016, -7.543, 7.4], [-1.52, -1.495, 7.425], [-4.55, -1.494, 7.435], [-0.03, -9.519, 8.17], [-3.046, -9.47, 8.185], [-4.551, -3.456, 8.177], [-1.512, -3.452, 8.177], [-4.818, -7.28, 8.759], [-3.025, -1.38, 8.823], [-1.675, -7.159, 8.832], [-6.048, -1.39, 8.869], [-4.551, -9.171, 9.482], [-3.014, -3.296, 9.502], [-6.038, -3.292, 9.516], [-1.498, -9.426, 9.537], [-1.489, -11.392, 9.946], [-2.973, -0.144, 10.174], [-6.063, -0.108, 10.189], [-4.508, -11.393, 10.269], [-0.016, -6.941, 10.257], [-6.023, -5.041, 10.451], [-2.75, -6.973, 10.49], [-3.0, -5.047, 10.607], [-1.53, -2.851, 10.694], [-4.454, -2.854, 10.711], [-1.449, -4.688, 11.932], [-4.517, -4.636, 11.976], [-3.019, -0.617, 12.049], [-1.397, -8.545, 12.054], [-5.967, -0.561, 12.08], [-4.454, -8.406, 12.085], [-5.905, -9.845, 12.255], [-3.022, -9.846, 12.265], [-4.483, -11.22, 12.433], [-6.025, -3.382, 12.496], [-1.442, -1.989, 12.51], [-4.504, -1.983, 12.575], [-4.48, -6.513, 12.653], [-2.945, -6.548, 13.901], [-5.983, -6.593, 13.936], [-1.45, -11.189, 14.097], [-2.959, -3.61, 14.215], [-2.894, -0.404, 14.266], [-2.884, -9.716, 14.234], [-6.064, -9.706, 14.235], [-0.005, -0.347, 14.268], [-6.021, -3.66, 14.399], [-4.467, -8.066, 15.54], [-1.442, -8.056, 15.596], [-4.498, -1.991, 15.638], [-1.428, -1.988, 15.694], [-4.467, -11.175, 15.704], [-1.492, -5.222, 15.678], [-4.428, -5.206, 15.674], [-1.456, -11.164, 16.094], [-5.982, -6.639, 16.927], [-5.997, -3.6, 16.987], [-5.944, -0.504, 17.017], [-5.933, -9.557, 16.971], [-2.977, -6.693, 16.973], [-2.965, -3.565, 16.918], [-3.019, -0.521, 17.017], [-3.026, -9.543, 16.984], [-4.493, -8.093, 18.445], [-4.471, -5.1, 18.394], [-4.48, -2.065, 18.402], [-4.478, -11.174, 18.388], [-1.432, -8.139, 18.4], [-1.453, -5.107, 18.378], [-1.443, -2.024, 18.375], [-1.443, -11.176, 18.5], [-6.018, -6.586, 19.861], [-6.017, -3.572, 19.824], [-5.975, -0.499, 19.833], [-5.975, -9.652, 19.868], [-2.941, -6.605, 19.864], [-2.942, -3.562, 19.827], [-2.983, -0.505, 19.835], [-2.984, -9.638, 19.864], [-4.487, -8.101, 21.144], [-4.476, -5.067, 21.111], [-4.485, -2.058, 21.108], [-4.476, -11.21, 21.106], [-1.436, -8.136, 21.124], [-1.446, -5.065, 21.124], [-1.437, -2.025, 21.095], [-1.447, -11.209, 21.126], [-6.004, -6.587, 22.568], [-6.003, -3.555, 22.572], [-5.998, -0.502, 22.533], [-5.999, -9.663, 22.552], [-2.956, -6.592, 22.563], [-2.958, -3.548, 22.564], [-2.966, -0.505, 22.536], [-2.968, -9.66, 22.552], [-4.487, -8.139, 23.98], [-4.456, -5.054, 24.007], [-4.48, -2.052, 23.995], [-4.491, -11.189, 23.944], [-1.447, -8.146, 23.981], [-1.44, -5.051, 24.019], [-1.434, -2.049, 23.995], [-1.457, -11.187, 23.943]]}, "structure_relaxed_in_r2scan": {"lattice_angstrom": [[-6.077, 0.0, 0.0], [0.0, -12.256, 0.0], [2.949, -2.191, 40.877]], "species": ["Cu", "Cu", "Cu", "Cu", "Cu", "Cu", "Cu", "Cu", "Ti", "Ti", "Ti", "Ti", "Ti", "Ti", "Ti", "Ti", "O", "Ti", "Ti", "Ti", "Ti", "Ti", "Ti", "Ti", "Ti", "O", "O", "O", "O", "O", "O", "O", "O", "Ga", "Ga", "Ga", "Ga", "O", "O", "Ga", "Ga", "Ga", "Ga", "O", "O", "O", "O", "O", "O", "O", "O", "Ga", "Ga", "Ga", "Ga", "O", "O", "O", "O", "Ga", "Ga", "Ga", "Ga", "O", "O", "O", "O", "O", "O", "O", "O", "Ga", "Ga", "Ga", "Ga", "O", "O", "O", "O", "Ga", "Ga", "Ga", "Ga", "O", "O", "O", "O", "O", "O", "O", "O", "Ga", "Ga", "Ga", "Ga", "O", "O", "O", "O", "Ga", "Ga", "Ga", "Ga", "O", "O", "O", "O", "O", "O", "O", "O", "Ga", "Ga", "Ga", "Ga", "O", "O", "O", "O", "Ga", "Ga", "Ga", "Ga", "O", "O", "O", "O", "O", "O", "O", "O", "Ga", "Ga", "Ga", "Ga", "O", "O", "O", "O", "Ga", "Ga", "Ga", "Ga", "O", "O", "O", "O", "O", "O", "O", "O", "Ga", "Ga", "Ga", "Ga", "O", "O", "O", "O", "Ga", "Ga", "Ga", "Ga", "O", "O", "O", "O", "O", "O", "O", "O", "Ga", "Ga", "Ga", "Ga", "O", "Ga", "Ga", "O", "Ga", "O", "Ga", "O", "O", "O", "Ti", "Ti", "O", "Ti", "O", "Ti", "O", "O", "Ti", "O", "Ti", "Ti", "O", "Ti", "Ti", "O", "Ti", "Ti", "Ti", "Ti", "Ti", "Ti", "Cu", "Cu", "Cu", "Cu", "Cu", "Cu", "Cu", "Cu", "Cu", "Cu", "Cu", "Cu", "Cu", "Cu", "Cu", "Cu", "Ti", "Ti", "Ti", "Ti", "Ti", "Ti", "Ti", "Ti", "Cu", "Cu", "Cu", "Cu", "Cu", "Cu", "Cu", "Cu", "Cu", "Cu", "Cu", "Cu", "Cu", "Cu", "Cu", "Cu", "Ti", "Ti", "Ti", "Ti", "Ti", "Ti", "Ti", "Ti", "Cu", "Cu", "Cu", "Cu", "Cu", "Cu", "Cu", "Cu"], "cartesian_positions_angstrom": [[-2.818, -10.482, -15.819], [-5.849, -10.568, -15.801], [-2.791, -4.323, -15.751], [-5.838, -4.435, -15.762], [-2.825, -7.514, -15.767], [-5.818, -1.364, -15.683], [-5.868, -7.436, -15.756], [-2.78, -1.466, -15.659], [-4.286, -12.038, -14.346], [-1.276, -12.032, -14.352], [-4.376, -9.02, -14.34], [-1.342, -9.024, -14.335], [-4.323, -5.922, -14.309], [-1.326, -5.916, -14.304], [-1.217, -2.971, -14.11], [-4.27, -2.975, -14.088], [-5.79, -2.999, -12.864], [-5.912, -7.5, -12.665], [-2.874, -7.468, -12.631], [-2.672, -1.145, -12.457], [-5.722, -1.073, -12.404], [-5.896, -10.525, -12.489], [-2.869, -10.551, -12.39], [-5.826, -4.855, -12.213], [-2.786, -4.741, -12.196], [-1.402, -8.897, -11.959], [-4.432, -8.896, -11.966], [-2.585, -12.007, -11.096], [-5.624, -11.911, -11.089], [-5.884, -6.608, -10.76], [-2.842, -6.587, -10.747], [-4.319, -4.386, -10.737], [-1.249, -4.38, -10.727], [-4.13, -2.469, -10.724], [-1.129, -2.459, -10.687], [-4.594, -8.864, -10.071], [-1.553, -8.86, -10.066], [-3.072, -9.882, -9.901], [-0.037, -9.843, -9.8], [-1.348, -5.906, -9.632], [-4.389, -5.905, -9.631], [-3.075, -11.798, -9.327], [-0.038, -11.772, -9.317], [-3.188, -1.37, -8.771], [-0.159, -1.337, -8.743], [-4.492, -7.645, -8.706], [-1.465, -7.641, -8.701], [-2.988, -5.534, -8.227], [-6.023, -5.543, -8.23], [-1.574, -11.502, -8.153], [-4.593, -11.516, -8.153], [-2.996, -7.363, -7.378], [-6.034, -7.372, -7.379], [-4.635, -1.357, -7.461], [-1.589, -1.35, -7.44], [-1.546, -3.266, -7.235], [-4.589, -3.267, -7.237], [-3.028, -9.275, -7.048], [0.013, -9.276, -7.024], [-3.066, -4.224, -6.869], [-0.027, -4.231, -6.871], [-1.511, -10.25, -6.761], [-4.546, -10.256, -6.762], [-4.527, -6.976, -6.236], [-3.077, -0.944, -6.263], [-1.488, -6.976, -6.236], [-0.031, -0.936, -6.256], [-4.554, -10.772, -5.019], [-3.043, -4.611, -5.061], [-1.519, -10.771, -5.019], [-0.006, -4.614, -5.061], [-4.557, -7.505, -4.484], [-3.038, -1.377, -4.484], [-1.519, -7.505, -4.484], [0.0, -1.377, -4.484], [-4.557, -2.371, -4.196], [-3.038, -8.498, -4.196], [-1.519, -2.371, -4.196], [0.0, -8.498, -4.196], [-4.557, -4.28, -3.866], [-3.038, -10.408, -3.866], [-1.519, -4.28, -3.866], [0.0, -10.408, -3.866], [-4.557, -6.171, -3.178], [-3.038, -0.043, -3.178], [-1.519, -6.171, -3.178], [0.0, -0.043, -3.178], [-4.557, -10.242, -2.462], [-3.038, -4.115, -2.462], [-1.519, -10.242, -2.462], [0.0, -4.115, -2.462], [-4.557, -12.133, -1.775], [-3.038, -6.005, -1.775], [-1.519, -12.133, -1.775], [0.0, -6.005, -1.775], [-4.557, -1.787, -1.445], [-3.038, -7.915, -1.445], [-1.519, -1.787, -1.445], [0.0, -7.915, -1.445], [-4.557, -8.908, -1.156], [-3.038, -2.78, -1.156], [-1.519, -8.908, -1.156], [0.0, -2.78, -1.156], [-4.557, -5.652, -0.616], [-3.038, -11.78, -0.616], [-1.519, -5.652, -0.616], [0.0, -11.78, -0.616], [-4.557, -9.376, 0.616], [-3.038, -3.248, 0.616], [-1.519, -9.376, 0.616], [0.0, -3.248, 0.616], [-4.557, -6.119, 1.156], [-3.038, -12.247, 1.156], [-1.519, -6.119, 1.156], [0.0, -12.247, 1.156], [-4.557, -0.985, 1.445], [-3.038, -7.113, 1.445], [-1.519, -0.985, 1.445], [0.0, -7.113, 1.445], [-4.557, -2.894, 1.775], [-3.038, -9.022, 1.775], [-1.519, -2.894, 1.775], [0.0, -9.022, 1.775], [-4.557, -4.785, 2.462], [-3.038, -10.913, 2.462], [-1.519, -4.785, 2.462], [0.0, -10.913, 2.462], [-4.557, -8.857, 3.178], [-3.038, -2.729, 3.178], [-1.519, -8.857, 3.178], [0.0, -2.729, 3.178], [-4.557, -10.747, 3.866], [-3.038, -4.619, 3.866], [-1.519, -10.747, 3.866], [0.0, -4.619, 3.866], [-4.557, -0.401, 4.196], [-3.038, -6.529, 4.196], [-1.519, -0.401, 4.196], [0.0, -6.529, 4.196], [-4.557, -7.522, 4.484], [-3.038, -1.394, 4.484], [-1.519, -7.522, 4.484], [0.0, -1.394, 4.484], [-4.565, -4.229, 5.001], [-3.039, -10.413, 5.035], [-1.526, -4.239, 5.009], [0.004, -10.414, 5.034], [-4.564, -8.015, 6.243], [-3.022, -1.872, 6.257], [-1.541, -8.01, 6.244], [0.027, -1.861, 6.267], [-4.601, -4.711, 6.773], [-1.557, -4.726, 6.784], [0.009, -10.838, 6.825], [-3.03, -10.822, 6.83], [-0.036, -5.681, 7.016], [-3.089, -5.672, 7.027], [-1.513, -11.838, 7.113], [-4.544, -11.824, 7.181], [-0.05, -7.584, 7.381], [-3.07, -7.56, 7.408], [-1.49, -1.506, 7.415], [-4.523, -1.504, 7.426], [-0.018, -9.519, 8.152], [-3.028, -9.497, 8.166], [-4.518, -3.453, 8.147], [-1.485, -3.449, 8.143], [-4.771, -7.288, 8.718], [-2.98, -1.374, 8.769], [-1.682, -7.172, 8.72], [-6.015, -1.384, 8.811], [-4.496, -9.185, 9.542], [-2.951, -3.282, 9.501], [-5.976, -3.277, 9.53], [-1.455, -9.444, 9.572], [-1.431, -11.429, 9.94], [-2.915, -0.175, 10.164], [-6.006, -0.143, 10.186], [-4.452, -11.444, 10.228], [0.174, -6.914, 10.355], [-5.942, -5.006, 10.454], [-2.593, -6.922, 10.451], [-2.913, -4.998, 10.576], [-1.456, -2.794, 10.644], [-4.395, -2.803, 10.668], [-1.401, -4.607, 11.944], [-4.419, -4.607, 11.975], [-2.948, -0.632, 12.023], [-1.318, -8.474, 12.074], [-5.882, -0.565, 12.063], [-4.366, -8.361, 12.126], [-5.83, -9.796, 12.252], [-2.937, -9.811, 12.257], [-4.418, -11.205, 12.428], [-5.946, -3.331, 12.437], [-1.382, -1.981, 12.539], [-4.416, -1.98, 12.575], [-4.398, -6.465, 12.664], [-2.842, -6.524, 13.867], [-5.903, -6.528, 13.932], [-1.385, -11.173, 14.041], [-2.886, -3.587, 14.192], [-2.799, -0.395, 14.199], [-2.814, -9.679, 14.19], [-5.973, -9.73, 14.198], [0.068, -0.311, 14.217], [-5.957, -3.675, 14.333], [-4.461, -8.087, 15.502], [-1.311, -8.078, 15.556], [-4.491, -1.986, 15.581], [-1.297, -1.974, 15.637], [-4.342, -11.18, 15.639], [-1.464, -5.194, 15.655], [-4.308, -5.159, 15.658], [-1.47, -11.152, 16.016], [-5.91, -6.561, 16.848], [-5.941, -3.636, 16.915], [-5.888, -0.414, 16.942], [-5.864, -9.654, 16.914], [-2.91, -6.74, 16.864], [-2.881, -3.466, 16.868], [-2.94, -0.585, 16.928], [-2.962, -9.5, 16.914], [-4.463, -8.075, 18.346], [-4.361, -5.088, 18.315], [-4.458, -2.055, 18.325], [-4.352, -11.179, 18.328], [-1.331, -8.132, 18.297], [-1.428, -5.106, 18.305], [-1.332, -2.008, 18.318], [-1.413, -11.179, 18.425], [-5.952, -6.51, 19.778], [-5.952, -3.644, 19.758], [-5.899, -0.408, 19.771], [-5.901, -9.729, 19.782], [-2.873, -6.687, 19.784], [-2.875, -3.472, 19.763], [-2.916, -0.576, 19.772], [-2.912, -9.555, 19.782], [-4.496, -8.099, 21.02], [-4.332, -5.067, 20.995], [-4.494, -2.053, 21.002], [-4.323, -11.199, 21.015], [-1.285, -8.134, 21.004], [-1.458, -5.063, 21.007], [-1.29, -2.017, 20.995], [-1.452, -11.203, 21.031], [-5.935, -6.544, 22.459], [-5.936, -3.6, 22.465], [-5.926, -0.467, 22.439], [-5.928, -9.69, 22.441], [-2.89, -6.619, 22.458], [-2.891, -3.516, 22.465], [-2.896, -0.543, 22.44], [-2.895, -9.6, 22.442], [-4.474, -8.121, 23.855], [-4.343, -5.057, 23.897], [-4.468, -2.064, 23.886], [-4.362, -11.184, 23.825], [-1.32, -8.125, 23.856], [-1.427, -5.06, 23.908], [-1.312, -2.06, 23.883], [-1.44, -11.18, 23.821]]}}], "notes_on_the_results": {"notes": ["in cells 1 and 2 one or more of the contact's atoms have at least four O neighbours, as in their oxide, which the mixed layer's thickness can miss; the barrier is that of this reacted interface", "in cells 1 and 2 the two interfaces together hold much more O than the semiconductor's formula gives, as the search could add and remove atoms; a real contact with less O to draw on could have another barrier", "at electron barriers under 0.31 eV the Fermi level is inside r²SCAN's own conduction band, whose electrons may hold the barrier up", "in 1 of its 2 cells the two crystals have mixed, so the interface isn't abrupt: the barrier there is that of the mixed layer found, and not of the contact's own crystal and face, and the interface energy includes the heat of that reaction, as far as this thin cell and short search let it go", "the search could add or remove atoms at the chemical potentials given, as if from a reservoir, and the interface energy includes what that gained; had the two crystals been their only source, with pure elements left over, the same cells would give −1.02 J/m², or less if those elements reacted in turn", "the valence edge is the highest level on the k-mesh, without spin–orbit coupling, so the gap and the hole barrier may be a little over this method's converged values"]}, "run_times": ["structure search with the learned potential PET-MAD, 2 runs (263 atoms): 1,089 to 1,422 s each on 16 vCPUs (AMD EPYC).", "r²SCAN relaxation, 2 runs (263 atoms): 1,053 to 1,381 s each on 16 vCPUs (AMD EPYC).", "r²SCAN single point (263 atoms): 1,161 s on 60 vCPUs (Intel Xeon).", "r²SCAN single point (263 atoms): 286 s on 60 vCPUs (Intel Xeon)."]}